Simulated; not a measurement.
{"formula": "Si2(CN2)N2", "space_group": "Aea2", "property": "point defect", "of": {"defect": "Co on Si's site"}, "method": {"name": "r²SCAN supercell at one k-point, searched from several starting structures in PBEsol, corrected for its size, and set against HSE06's band edges", "program": "VASP 6.6.1, with our DFT code for the band edges and the permittivity, and pydefect 0.10.1 for the correction", "known_error": "Twenty-nine levels of Ti to Cu, nearly all in tetrahedral semiconductors, were 0.2 eV from measured ones on average, but both in gaps of over 3.5 eV were 0.8 too high; formation energies were 0.5 eV off for Schottky and Frenkel pairs, nearly all in halides, and a like calculation of neutral oxygen vacancies was 0.8 eV off."}, "notes": ["Charges from +3 to −3 were calculated, in a supercell of 84 atoms whose images lie 10.9 Å apart. There, at one mean-value k-point, away from Γ, VASP relaxed 55 defect structures with PBEsol, and then, with r²SCAN, the best at each charge that the defect held. A relaxation stops, often at its first step in the second functional, once it is predicted to gain under 4 meV more in the first or 8 meV in the second, and that gain is counted. One that runs out of steps may have up to 50 meV left. The size correction (after Kumagai and Oba) uses a static permittivity of 4.9 to 8.8 by axis.", "Where Co has a partly filled d or f shell, its levels are less sure, since r²SCAN misplaces such a shell.", "The remaining notes are on the crystal's structure and ground state.", "The gap in r²SCAN is typically 20 to 30% too narrow, by our tests."], "caution": "Some of these results are doubtful; see the notes after them.", "structure": {"cell": {"a": 5.469, "b": 13.925, "c": 4.85}, "sites": [["Si", "8b", 0.0971, 0.2023, 0], ["C", "4a", 0, 0, 0.0489], ["N", "8b", 0.0286, 0.0856, 0.0551], ["N", "8b", 0.1257, 0.2281, 0.6543]], "relaxed_in": "r²SCAN", "starting_structure": "a calculated one from the Materials Project"}, "values": {"host_band_gap_eV": 5.77, "stable_charges": [1, 0, -1, -2], "further_charges_may_be_stable": true, "transition_levels": [{"charges": "+1/0", "above_valence_band_eV": 0.55, "below_conduction_band_eV": 5.23}, {"charges": "0/-1", "above_valence_band_eV": 1.57, "below_conduction_band_eV": 4.2}, {"charges": "-1/-2", "above_valence_band_eV": 3.21, "below_conduction_band_eV": 2.56}], "formation_energy_with_fermi_level_at_valence_band_top_eV": {"+1": 2.24, "0": 2.78, "-1": 4.35, "-2": 7.57, "-3": 13.74}, "formation_energy_with_fermi_level_in_mid_gap_eV": 1.47, "growth_for_these_energies": {"chemical_potentials_from_elements_at_0_K_eV": {"Co": 0.0, "Si": -2.99}, "in_equilibrium_with": ["the phases into which the crystal would decompose, in its place", "elemental C", "elemental Co", "solid Si₃N₄ from the Materials Project"]}, "unpaired_electrons": {"+1": 0, "0": 5, "-1": 4, "-2": 3}, "capture_of_a_carrier": {"charge_before": -2, "captures": "hole", "zero_phonon_line_eV": 3.21, "relaxation_energy_eV": 0.55, "mean_phonon_energy_meV": 119, "huang_rhys_factor": 4.6, "classical_barrier_to_nonradiative_capture_eV": 3.26, "emission_peak_if_radiative_eV": 2.67, "emission_width_at_300_K_eV": 0.61}}, "ground_state": {"method": "r²SCAN", "program": "our DFT code", "energy_above_hull_meV_per_atom": 85, "magnetic_order": "none"}, "notes_on_the_results": {"notes": ["Aligned by the mean electrostatic potential, HSE06's valence-band top lies 0.60 eV below r²SCAN's, and its conduction-band bottom 0.24 eV above r²SCAN's, whose gap is 4.93 eV with the supercell's settings. Unless it is said below, a deep level stays put while those edges move, so its depth changes by that edge's shift.", "With r²SCAN, VASP also ran the states that are stable or nearly so in a larger supercell, of 168 atoms whose images lie 13.9 Å apart, but at a charge of +2, a carrier that was held in the first cell didn't stay localised there. So they all keep the first cell's energies, of which that state's is less sure than usual.", "At a charge of −1, with four unpaired electrons and 79% of the atoms' spin on one Co, it has 4 N at 1.85 to 1.93 Å, where Si had 4 N at 1.69 to 1.73 Å. At a charge of −2, with three unpaired electrons and 91% of the atoms' spin on one Co, it has 4 N at 1.90 to 1.99 Å, where Si had 4 N at 1.69 to 1.73 Å. At a charge of 0, with five unpaired electrons and 68% of the atoms' spin on one Co, it has 4 N at 1.83 to 1.88 Å, where Si had 4 N at 1.69 to 1.73 Å. At a charge of +1, it has 4 N at 1.73 to 1.80 Å, where Si had 4 N at 1.69 to 1.73 Å. At a charge of +2, with one unpaired electron and 48% of the atoms' spin on one Co and two N, it has 4 N at 1.72 to 1.80 Å, where Si had 4 N at 1.69 to 1.73 Å.", "By these energies the crystal can't form from N₂ at 1000 K and 1 bar (−1.03 eV for N), so, of the growths that its competing phases allow, the one that needs the least of that gas is taken, whether or not it is the best. These energies put the crystal 82 meV per atom above its competing phases of other formulas, so it is taken as level with them, which narrows the chemical potentials' range or fixes them.", "At a charge of −2 the defect can capture a hole from the valence-band top, which frees 3.21 eV. The atoms then move, by 1.3 amu^½ Å in mass-weighted distance, and give 0.55 eV to phonons, so the emission peaks at 2.67 eV. Of that relaxation, 0.24 eV is the correction for the cell's size, mostly for the ions' polarisation beyond it. The motion and its forces are only those within the cell. By the forces that set off that motion, the phonons' mean energy is 119 meV, and so the Huang–Rhys factor is 4.6. That makes the band 0.60 eV wide at half its height in the cold, and 0.61 eV at 300 K. The two states' parabolas cross 3.3 eV up, which is the classical barrier to capture without light. Any error in HSE06's gap passes into these energies. Stiff modes rule the phonons' mean energy, so the Huang–Rhys factor is a lower bound. This isn't the light of a transition within Co's own d or f shells, which wasn't calculated. The hole is taken from its band's edge, though by this method it first traps itself in this crystal, by 0.30 eV, which would lower the zero-phonon line by as much. In our tests in GaN, this method's emission peaks were 0.15 to 0.9 eV too low.", "At a charge of +2, but for the move of the valence-band top to HSE06's, holes are bound hardly more deeply than in the perfect crystal, if at all, and may lie on the host. So that charge isn't counted. Whether a charge more positive than +1 is stable isn't known, since that turns on an energy that this method can't give.", "These numbers aren't settled, and are only for information. With the Fermi level at the valence-band top, the formation energy came out at 2.19 eV at a charge of +2. Counted from the valence-band top, the runs put the level (+2/+1) at 0.04 eV.", "With the Fermi level less than 1.99 eV below the conduction-band bottom its energy is below zero, so it would form until it had pushed the Fermi level back. No growth is in equilibrium with so unstable a crystal. Its own atoms' chemical potentials are on average 0.08 eV higher than those that are used, and one element's may be several times that, which would shift the formation energies, but not the levels.", "The size correction reaches 2.5 eV, so the energy at a charge of −3 is less sure. The level (+1/0) lies inside r²SCAN's own valence band, and would leave the gap if it moved with that edge to HSE06's. Only the nearest neighbours are listed, so longer bonds may be left out. HSE06 often makes so wide a gap too narrow, by a few tenths of an eV or, in the widest, by over 2 eV, so levels may lie further from one edge or both than is given, and one just inside the true gap may be missed. The edges' error also passes into the formation energies of charged states, and of those with a shallow or localised carrier."]}, "run_times": {"this_property": ["Our DFT code, r²SCAN single point (14 atoms, 75 k-points): 8 s on 4 vCPUs (AMD EPYC).", "Our DFT code, HSE06 single point with band energies (14 atoms, 36 k-points, bands at 5 k-points): 26 s on 16 vCPUs (AMD EPYC).", "Our DFT code, r²SCAN single point with band energies (14 atoms, 144 k-points, bands at 4 k-points): 12 s on 4 vCPUs (AMD EPYC).", "Our DFT code, r²SCAN DFPT Γ-point phonons, permittivity and Born charges with their ground state (14 atoms, 75 k-points, 75-point k-mesh for the density and further k-points of its own for the field's response): 12 s on 16 vCPUs (AMD EPYC).", "pydefect, finite-size charge corrections, 66 runs: 1 to 4 s each on 4 vCPUs, summing to 2.4 min.", "Its runs, timed or not, include those on the perfect crystal, and any on an element, but not those behind its hull of competing phases."]}}